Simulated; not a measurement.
{"formula": "SrZn(CO3)2", "space_group": "R-3", "property": "lattice thermal conductivity", "of": {"temperature_K": 300}, "method": {"name": "harmonic phonons by finite displacements in r²SCAN", "program": "Our DFT code for the forces and phonopy 4.13 for the interpolation, with our own scripts for the force constants and sums", "known_error": "In our tests of r²SCAN, 11 of 136 crystals with a measured structure had an imaginary mode, and in 7 crystals whose lowest mode was at 20i to 73i cm⁻¹, VASP's lay within 9 cm⁻¹ of it."}, "notes": ["Wavevectors q are in the reciprocal axes of the conventional cell.", "The remaining notes are on the crystal's structure and ground state.", "The gap in r²SCAN is typically 20 to 30% too narrow, by our tests."], "values": {"conductivity_W_per_m_K": null}, "structure": {"cell": {"a": 4.907, "c": 16.633}, "sites": [["Sr", "3a", 0, 0, 0], ["Zn", "3b", 0, 0, 0.5], ["C", "6c", 0, 0, 0.239], ["O", "18f", 0.0503, 0.2836, 0.241]], "relaxed_in": "r²SCAN", "starting_structure": "a calculated one, made by putting other elements into a structure from the Materials Project or the Crystallography Open Database and relaxing it with the learned potential PET-OMat"}, "ground_state": {"method": "r²SCAN", "program": "our DFT code", "energy_above_hull_meV_per_atom": 23, "magnetic_order": "none"}, "notes_on_the_results": {"notes": ["No conductivity was calculated, since the Boltzmann equation needs every phonon to be real.", "There are imaginary modes at 1 of the 8 wavevectors that were calculated. The lowest calculated mode is 16i cm⁻¹ at q = (0, 1/2, 1). It has 43% of its kinetic energy on Sr, 37% on O and 16% on Zn, and moves the atoms mostly perpendicular to c. O moves furthest. So the crystal would probably distort at 0 K, unless zero-point motion prevents it. Heat can make such a structure stable, which harmonic phonons can't show."]}, "run_times": {"this_property": ["Our DFT code, r²SCAN single point, 51 runs: from 8 s (10 atoms, 128 k-points) to 28 s (20 atoms, 64 k-points) on 4 vCPUs (AMD EPYC), summing to 18 min.", "Our DFT code, r²SCAN single point, 60 runs (40 atoms, 32 k-points): 14 to 26 s each on 16 vCPUs, summing to 18 min.", "Our DFT code, r²SCAN DFPT permittivity and Born charges with their ground state (10 atoms, 81 k-points, further k-points of its own for the field's response): 10 s on 16 vCPUs (AMD EPYC).", "phonopy, phonon spectrum and thermal properties from given force constants (10 atoms): 5 s on 4 vCPUs (Intel Xeon).", "phonopy, phonon density of states from given force constants (10 atoms): 3 s on 4 vCPUs (Intel Xeon).", "Together these used 6.0 vCPU-hours."]}}